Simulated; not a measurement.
{"formula": "Ho2O3", "space_group": "C2/m", "property": "electric field gradients and quadrupole couplings", "method": {"name": "r²SCAN", "program": "our DFT code", "known_error": "In our tests on 74 crystals, 83 quadrupole couplings of various elements lay typically 10% from the measured ones, and within 25% four times in five, though small ones can be far off."}, "notes": ["The gradients are for atoms at rest. Vzz is the tensor's principal value of largest size. A coupling is the size of eQVzz/h, for the isotope's tabulated quadrupole moment Q (Stone, IAEA, INDC(NDS)-0833, 2021). A site's number counts its element's sites in the structure's order.", "Any hyperfine field from the 4f moments of Ho is left out.", "The remaining notes are on the crystal's structure and ground state.", "A real form can lie above another if it is made at high pressure or temperature. DFT can also misrank two forms, as r²SCAN puts rutile above anatase, and hcp Co above bcc.", "Ho is calculated as trivalent, with its 4f electrons held in the core, so their moment and levels are left out. Its PAW file is pslibrary's, regenerated with an added f projector that was set by agreement with VASP.", "The gap in r²SCAN is usually too narrow, but the 4f levels that are left out, above all Pr's and Tb's, can really lie inside a wide gap, and make the real one narrower still."], "caution": "Some of these results are doubtful; see the notes after them.", "structure": {"cell": {"a": 13.844, "b": 3.458, "c": 8.539, "beta": 100.11}, "sites": [["Ho", "4i", 0.1351, 0, 0.4868], ["Ho", "4i", 0.1908, 0, 0.1373], ["Ho", "4i", 0.4671, 0, 0.1866], ["O", "2a", 0, 0, 0], ["O", "4i", 0.029, 0, 0.6565], ["O", "4i", 0.2935, 0, 0.3767], ["O", "4i", 0.3253, 0, 0.0303], ["O", "4i", 0.3722, 0, 0.7178]], "relaxed_in": "r²SCAN", "starting_structure": "a calculated one from the Materials Project"}, "values": {"sites": {"Ho1": {"Vzz_1e21_V_per_m2": null}, "Ho2": {"Vzz_1e21_V_per_m2": null}, "Ho3": {"Vzz_1e21_V_per_m2": null}, "O1": {"Vzz_1e21_V_per_m2": -1.61, "asymmetry": 0.21, "Vzz_axis": "at 47° to its shortest bond (to Ho)", "isotope": "17O", "quadrupole_coupling_size_MHz": 0.997, "highest_NQR_line_MHz": 0.297}, "O2": {"Vzz_1e21_V_per_m2": -0.86, "asymmetry": 0.97, "isotope": "17O", "quadrupole_coupling_size_MHz": 0.533, "highest_NQR_line_MHz": 0.141}, "O3": {"Vzz_1e21_V_per_m2": -1.59, "asymmetry": 0.97, "Vzz_axis": "along b", "isotope": "17O", "quadrupole_coupling_size_MHz": 0.985, "highest_NQR_line_MHz": 0.262}, "O4": {"Vzz_1e21_V_per_m2": -1.29, "asymmetry": 0.14, "Vzz_axis": "at 20° to its shortest bond (to Ho)", "isotope": "17O", "quadrupole_coupling_size_MHz": 0.797, "highest_NQR_line_MHz": 0.238}, "O5": {"Vzz_1e21_V_per_m2": -3.17, "asymmetry": 0.45, "Vzz_axis": "towards a neighbouring Ho", "isotope": "17O", "quadrupole_coupling_size_MHz": 1.96, "highest_NQR_line_MHz": 0.569}}}, "ground_state": {"method": "r²SCAN", "program": "our DFT code", "energy_above_hull_meV_per_atom": 31, "magnetic_order_without_4f_moments": "none"}, "notes_on_the_results": {"notes": ["In 10²¹ V/m², Vzz comes out as +2.84 (asymmetry 0.15) at Ho1, +15.4 (asymmetry 0.68) at Ho2 and +26.0 (asymmetry 0.77) at Ho3. That isn't given as a value, since the 4f electrons are frozen as a round shell, which leaves out their own gradient.", "By Löwdin's projections, O1's p orbital along the axis of Vzz holds 1.69 electrons, and the two across it 1.67 each on average; O3's p orbital along the axis of Vzz holds 1.68 electrons, and the two across it 1.66 each on average; O5's p orbital along the axis of Vzz holds 1.71 electrons, and the two across it 1.65 each on average. These counts move charge from anions to cations, so they compare only between sites with like neighbours, and to about 0.03 electron. In our tests an imbalance of under 0.2 electron followed the gradient poorly.", "Where the asymmetry is near 1, Vzz's sign and axis say little.", "The remaining notes are on the crystal's structure and ground state.", "The crystal lies 31 meV per atom above another structure of this formula, a measured one (COD 2101512) in space group Ia-3."]}, "run_times": {"this_property": ["Our DFT code, r²SCAN single point with electric field gradients (15 atoms, 225 k-points): 6 s on 16 vCPUs (AMD EPYC).", "Our DFT code, r²SCAN single point (15 atoms, 225 k-points): 8 s on 16 vCPUs (AMD EPYC).", "Together these used 3.7 vCPU-minutes."]}}